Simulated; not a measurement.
{"formula": "Ta2NbSe2S4", "space_group": "P3m1", "property": "magnetic ground state among collinear orders", "method": {"name": "r²SCAN+rVV10", "program": "dft", "known_error": "On metals with no moment on V to Ni or in an f shell in our tests, it told rightly whether a magnet has a net moment or is an antiferromagnet in 4 of 7, gave moments to 7 of 18 that have no magnetic order, and made weak magnets' moments several times too large. Its competing phases and elements may have used any of our builds. Put on one zero, their energies agreed within 0.13 meV per atom in nine of ten, but about one magnetic run in fifty ended in another state."}, "notes": ["The moments are spins alone, and a site's is that within a sphere whose radius is about 0.4 of its atom's shortest bond.", "A label such as Ta1 counts that element's sites, in the structure's order.", "The values with spin–orbit coupling rest on a further run, with no atom moved and the spins started along c. All the others leave it out.", "r²SCAN+rVV10 can give a metal moments that are too large, or that the real one lacks, and can choose the wrong order."], "caution": "Some of these results are doubtful; see the notes after them.", "structure": {"cell": {"a": 3.37, "c": 19.372}, "sites": [["Ta", "1a", 0, 0, 0], ["Ta", "1b", "1/3", "2/3", 0.3166], ["Nb", "1a", 0, 0, 0.6455], ["Se", "1b", "1/3", "2/3", 0.5576], ["Se", "1b", "1/3", "2/3", 0.7334], ["S", "1a", 0, 0, 0.2371], ["S", "1a", 0, 0, 0.3963], ["S", "1b", "1/3", "2/3", 0.0796], ["S", "1b", "1/3", "2/3", 0.9203]], "relaxed_in": "r²SCAN+rVV10", "starting_structure": "a calculated one from the Alexandria database"}, "values": {"magnetic_order": "ferromagnetic", "kind_of_order_is_decided_in_this_method": false, "net_moment_μB_per_formula_unit": 2.32, "magnetisation_T": 0.14, "site_moments_μB": {"Ta1": 0.32, "Ta2": 0.32, "Nb": 0.53}, "spin_polarisation_at_fermi_level_percent": -39, "with_spin_orbit": {"sizes_of_spin_moments_μB": {"Ta": 0.28, "Nb": 0.52}, "net_spin_moment_μB_per_formula_unit": 2.16}, "without_it_on_the_same_k_points": {"sizes_of_spin_moments_μB": {"Ta": 0.33, "Nb": 0.52}, "net_spin_moment_μB_per_formula_unit": 2.34}, "list_of_orders": [{"order": "parallel spins", "energy_meV_per_magnetic_atom": 0}, {"order": "Nb opposed to Ta (spins opposed in none of the Ta1–Ta2 pairs at 6.43 Å, all of the Nb–Ta2 pairs at 6.66 Å and all of the Nb–Ta1 pairs at 6.86 Å)", "energy_meV_per_magnetic_atom": 0.9}, {"order": "spins opposed in none of the Ta1–Ta2 pairs at 6.43 Å, none of the Nb–Ta2 pairs at 6.66 Å and all of the Nb–Ta1 pairs at 6.86 Å", "energy_meV_per_magnetic_atom": 1.1}]}, "ground_state": {"method": "r²SCAN+rVV10", "program": "dft", "energy_above_hull_meV_per_atom": 22}, "notes_on_the_results": {"notes": ["By their coarse meshes of k-points, the list's energies can be several meV off.", "The polarisation is averaged over about 0.1 eV, and is negative since it favours the minority spin.", "The magnetic order is undecided, since the lowest states are too close to rank with confidence. One of them has opposed spins and no net moment, and the values are for another.", "This is the lowest state found from 23 collinear starts. The list's distances and energies, per Ta or Nb atom, are from rougher runs with fewer k-points, on the structure relaxed from parallel spins. With the two compared states relaxed and with the full k-points, the best other state (spins opposed in none of the Ta1–Ta2 pairs at 6.43 Å, none of Nb–Ta2 at 6.66 Å and all of Nb–Ta1 at 6.86 Å) lies 0.5 meV per Ta or Nb atom higher. The list leaves out further states, from +1.5 up.", "It isn't a half-metal: the minority spin has a gap of 0.23 eV, but the Fermi level lies 0.24 eV above it."]}}